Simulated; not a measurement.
{"material": "amorphous B₀.₆Ge₀.₄O₁.₇ on GaN", "family": "amorphous insulators on GaN and silicon carbide", "design": {"channel": "GaN", "host": "B", "guest": "Ge", "share": 0.4, "nitrogen": 0}, "what": "one cell of amorphous B₀.₆Ge₀.₄O₁.₇", "formula": "B28Ge19O80", "method": "Quenched from the melt with the learned potential PET-MAD, which also gave the vibrations, and relaxed with its cell in r²SCAN (our DFT code). The gap with vibrations is from one snapshot, so its difference from the gap at rest is noisy. A gap is at Γ. It passes over one filled level for every 20 anions, and up to as many empty ones that are spread over fewer than ten atoms. The optical permittivity is from r²SCAN in VASP.", "check_against_measurements": {"summary": "Barriers for holes were compared with 18 photoemission values from three groups, mostly of simple oxides on GaN. A change of insulator within one group's values was 0.63 eV off, against 1.03 eV for predicting no change, but among the metal oxides alone it was hardly better than predicting no change. Barriers for electrons failed the same check (1.6 eV off, no better than no change), and oxynitrides, the interface's own dipole and the other properties are unchecked.", "properties": {"barrier for holes": {"bar": "missed, with an error in a change of 0.63 eV, where 0.5 was allowed and predicting no change gives 1.03", "least_change_taken_as_resolved": "0.65 eV"}}, "failed": {"barrier for electrons": "an error in a change of 1.63 eV, against a bar of 0.50 and 1.60 for predicting no change"}}, "known_limit": "Against 12 measured cases on GaN and SiC, ten of this method's conduction edges were within about 0.8 eV, as often high as low. MgO's was about 3 eV too low, and that of an oxide of Al and Ti 1.5 eV too high. So a change in the barrier for electrons between insulators was no better than predicting none.", "caveats": ["By our own rule, a cell is partly crystallised if its cations' strongest Bragg peak is over half a perfect crystal's. Glassy ones have 0.15 to 0.4 of it, and some lie between.", "The hybrid's gaps of these glasses can miss those of real films by about 2 eV either way. Silica's is 9.9 eV against a measured 8.9 (Afanas'ev and Stesmans, 2000), and MgO's barriers on GaN are 2.3 eV for holes and 0.1 for electrons, against a measured 1.2 and 2.8 (Supardan and colleagues, 2019)."], "quench_ps": 14.4, "partly_crystallised": false, "density_g_cm3": 2.616, "optical_permittivity_zz": 2.255, "gap_ev": {"r2scan": 4.961, "hse06": 6.218, "dielectric_dependent_pbe0": 9.121, "dielectric_dependent_pbe0_with_vibrations": 8.605}, "cations": {"B": {"anions_around": 3.0, "median_bond_angstrom": 1.368}, "Ge": {"anions_around": 4.0, "median_bond_angstrom": 1.747}}, "largest_force_left_ev_angstrom": 0.064, "structure_from_learned_potential": {"lattice_angstrom": [[12.38, 0.0, 0.0], [0.0, 12.38, 0.0], [0.0, 0.0, 12.38]], "sites_fractional": [["O", 0.7105, 0.1016, 0.7292], ["Ge", 0.7037, 0.7579, 0.1202], ["O", 0.9951, 0.2193, 0.199], ["B", 0.6553, 0.0334, 0.2301], ["O", 0.5666, 0.7885, 0.1186], ["O", 0.7459, 0.923, 0.8776], ["O", 0.3886, 0.8187, 0.0655], ["O", 0.2504, 0.3002, 0.8017], ["B", 0.7806, 0.4494, 0.9336], ["B", 0.497, 0.9606, 0.6659], ["O", 0.1017, 0.5794, 0.3163], ["O", 0.3725, 0.4173, 0.9573], ["O", 0.7583, 0.0495, 0.2643], ["O", 0.536, 0.2015, 0.3009], ["Ge", 0.2575, 0.0852, 0.136], ["O", 0.6652, 0.5251, 0.3348], ["B", 0.507, 0.8183, 0.5076], ["O", 0.9013, 0.97, 0.7785], ["B", 0.7409, 0.0646, 0.6299], ["B", 0.0079, 0.9869, 0.7514], ["B", 0.0075, 0.3126, 0.1411], ["Ge", 0.3167, 0.3101, 0.212], ["Ge", 0.6362, 0.6052, 0.7294], ["Ge", 0.9192, 0.8819, 0.0746], ["B", 0.4164, 0.6692, 0.3997], ["B", 0.8333, 0.9969, 0.326], ["O", 0.5019, 0.6016, 0.3893], ["B", 0.9038, 0.7406, 0.6011], ["O", 0.0252, 0.4066, 0.197], ["B", 0.0546, 0.3774, 0.9568], ["O", 0.181, 0.7726, 0.2303], ["O", 0.0316, 0.0542, 0.6667], ["O", 0.1573, 0.4111, 0.9809], ["O", 0.1589, 0.8181, 0.0457], ["B", 0.298, 0.1574, 0.4068], ["O", 0.7961, 0.3607, 0.8704], ["O", 0.1277, 0.3771, 0.4125], ["O", 0.5584, 0.3678, 0.6476], ["O", 0.9977, 0.3168, 0.0306], ["B", 0.4936, 0.8524, 0.0668], ["O", 0.2591, 0.0168, 0.0137], ["O", 0.1485, 0.6425, 0.6773], ["O", 0.3333, 0.2092, 0.6553], ["O", 0.5222, 0.9455, 0.0154], ["B", 0.4699, 0.3778, 0.9253], ["B", 0.2542, 0.276, 0.6943], ["Ge", 0.1298, 0.758, 0.5963], ["Ge", 0.2782, 0.8764, 0.9985], ["O", 0.676, 0.6932, 0.8332], ["Ge", 0.7292, 0.8742, 0.5029], ["O", 0.9574, 0.0182, 0.0845], ["O", 0.4524, 0.3373, 0.1881], ["O", 0.2498, 0.4308, 0.225], ["O", 0.916, 0.8584, 0.9359], ["O", 0.4834, 0.3341, 0.8223], ["O", 0.0046, 0.8009, 0.154], ["O", 0.6843, 0.9814, 0.5838], ["O", 0.3746, 0.0767, 0.4147], ["O", 0.3831, 0.0502, 0.1916], ["Ge", 0.2542, 0.4177, 0.8784], ["O", 0.7613, 0.4393, 0.0411], ["Ge", 0.9446, 0.1576, 0.6244], ["B", 0.5906, 0.0313, 0.0291], ["Ge", 0.9044, 0.3648, 0.7802], ["O", 0.4524, 0.0621, 0.6562], ["O", 0.8095, 0.9145, 0.3956], ["O", 0.7892, 0.869, 0.1317], ["O", 0.3388, 0.6477, 0.6729], ["B", 0.1157, 0.7962, 0.145], ["O", 0.2573, 0.2257, 0.1147], ["O", 0.7528, 0.6854, 0.0108], ["O", 0.9261, 0.2336, 0.7404], ["O", 0.2804, 0.0523, 0.7468], ["O", 0.2179, 0.8596, 0.6388], ["O", 0.6104, 0.8066, 0.4689], ["Ge", 0.1901, 0.6864, 0.3415], ["O", 0.4351, 0.5037, 0.596], ["O", 0.0883, 0.9396, 0.809], ["O", 0.5284, 0.6621, 0.6582], ["B", 0.7382, 0.645, 0.9114], ["B", 0.855, 0.9177, 0.8645], ["O", 0.5523, 0.9331, 0.7585], ["O", 0.6316, 0.0634, 0.1259], ["B", 0.8462, 0.5502, 0.6478], ["O", 0.8236, 0.1085, 0.5722], ["O", 0.6061, 0.5486, 0.153], ["O", 0.5778, 0.4931, 0.7943], ["O", 0.8915, 0.452, 0.6712], ["O", 0.5573, 0.3779, 0.9903], ["B", 0.2453, 0.6047, 0.7152], ["B", 0.577, 0.523, 0.4003], ["O", 0.1459, 0.0496, 0.2162], ["Ge", 0.65, 0.0132, 0.8221], ["O", 0.616, 0.088, 0.9374], ["B", 0.5416, 0.3961, 0.7535], ["B", 0.5215, 0.4366, 0.5701], ["B", 0.3563, 0.1056, 0.6861], ["O", 0.7185, 0.6798, 0.2368], ["O", 0.2888, 0.8509, 0.8607], ["O", 0.9408, 0.0234, 0.3136], ["Ge", 0.2213, 0.9266, 0.762], ["B", 0.663, 0.5852, 0.2418], ["O", 0.2499, 0.5312, 0.7967], ["O", 0.7879, 0.5489, 0.8831], ["B", 0.4343, 0.6036, 0.6434], ["O", 0.9151, 0.6323, 0.6222], ["O", 0.1785, 0.3207, 0.6266], ["O", 0.5756, 0.9939, 0.2996], ["O", 0.9949, 0.8032, 0.6065], ["O", 0.8044, 0.784, 0.5811], ["B", 0.5414, 0.2848, 0.2303], ["Ge", 0.124, 0.4444, 0.2896], ["O", 0.0166, 0.4044, 0.857], ["O", 0.7363, 0.5642, 0.6412], ["O", 0.6401, 0.3206, 0.197], ["Ge", 0.0066, 0.0795, 0.2018], ["O", 0.2089, 0.1554, 0.4703], ["O", 0.5699, 0.4393, 0.4723], ["Ge", 0.463, 0.08, 0.3042], ["Ge", 0.634, 0.4212, 0.098], ["Ge", 0.1322, 0.2708, 0.5024], ["O", 0.9994, 0.2282, 0.5168], ["O", 0.3121, 0.24, 0.3346], ["O", 0.4239, 0.7626, 0.4579], ["O", 0.4765, 0.8875, 0.5869], ["O", 0.3226, 0.6396, 0.3498], ["O", 0.1487, 0.7504, 0.4579]]}, "structure_after_r2scan": {"lattice_angstrom": [[12.183, -0.081, -0.257], [-0.081, 12.577, 0.314], [-0.257, 0.314, 12.286]], "sites_fractional": [["O", 0.7001, 0.1159, 0.7364], ["Ge", 0.7051, 0.7407, 0.0942], ["O", 0.9996, 0.2133, 0.2027], ["B", 0.6576, 0.0372, 0.2433], ["O", 0.5763, 0.7655, 0.0327], ["O", 0.7437, 0.936, 0.8906], ["O", 0.3928, 0.8154, 0.0473], ["O", 0.248, 0.3043, 0.8063], ["B", 0.7982, 0.4244, 0.9352], ["B", 0.488, 0.9692, 0.6782], ["O", 0.1121, 0.5782, 0.2968], ["O", 0.3857, 0.4056, 0.9593], ["O", 0.767, 0.0376, 0.2697], ["O", 0.5313, 0.2077, 0.3211], ["Ge", 0.2607, 0.0858, 0.1301], ["O", 0.5916, 0.5116, 0.2943], ["B", 0.5016, 0.8354, 0.5201], ["O", 0.8876, 0.9701, 0.7704], ["B", 0.7339, 0.0771, 0.6412], ["B", 0.9934, 0.9834, 0.7364], ["B", 0.0128, 0.3065, 0.142], ["Ge", 0.3158, 0.3063, 0.2009], ["Ge", 0.6495, 0.5998, 0.7366], ["Ge", 0.9147, 0.8822, 0.0785], ["B", 0.4197, 0.6875, 0.4147], ["B", 0.8442, 0.9946, 0.3419], ["O", 0.5157, 0.6352, 0.4079], ["B", 0.8989, 0.7372, 0.6065], ["O", 0.0272, 0.399, 0.1962], ["B", 0.0655, 0.3738, 0.9572], ["O", 0.1928, 0.7776, 0.2317], ["O", 0.0129, 0.05, 0.6476], ["O", 0.1685, 0.4111, 0.9851], ["O", 0.158, 0.8278, 0.0443], ["B", 0.2917, 0.1556, 0.4059], ["O", 0.8089, 0.3447, 0.8651], ["O", 0.1418, 0.3841, 0.4127], ["O", 0.5529, 0.3845, 0.643], ["O", 0.0073, 0.3118, 0.03], ["B", 0.5012, 0.8441, 0.0396], ["O", 0.2673, 0.0207, 0.0088], ["O", 0.151, 0.6491, 0.6848], ["O", 0.3346, 0.2208, 0.6646], ["O", 0.531, 0.9479, 0.0387], ["B", 0.4766, 0.3595, 0.9227], ["B", 0.2507, 0.2805, 0.6995], ["Ge", 0.1254, 0.7581, 0.592], ["Ge", 0.2778, 0.8829, 0.9917], ["O", 0.7083, 0.6766, 0.8388], ["Ge", 0.7299, 0.883, 0.5248], ["O", 0.9422, 0.0183, 0.0921], ["O", 0.4547, 0.3322, 0.1851], ["O", 0.2561, 0.4278, 0.2162], ["O", 0.9188, 0.8674, 0.9383], ["O", 0.4812, 0.3336, 0.8144], ["O", 0.0095, 0.8068, 0.1601], ["O", 0.6926, 0.9806, 0.6116], ["O", 0.3698, 0.0771, 0.4192], ["O", 0.3881, 0.0562, 0.1949], ["Ge", 0.262, 0.4172, 0.881], ["O", 0.7746, 0.4019, 0.041], ["Ge", 0.9372, 0.165, 0.6131], ["B", 0.5915, 0.0389, 0.0428], ["Ge", 0.9152, 0.3572, 0.7743], ["O", 0.4433, 0.0686, 0.6602], ["O", 0.8219, 0.9253, 0.4275], ["O", 0.7847, 0.8512, 0.1299], ["O", 0.3451, 0.663, 0.6852], ["B", 0.121, 0.8035, 0.1463], ["O", 0.2569, 0.2246, 0.1015], ["O", 0.7898, 0.664, 0.0183], ["O", 0.9438, 0.2319, 0.7334], ["O", 0.2606, 0.0598, 0.7287], ["O", 0.2116, 0.8647, 0.6252], ["O", 0.6045, 0.8299, 0.4802], ["Ge", 0.1916, 0.6849, 0.3422], ["O", 0.4312, 0.5262, 0.6007], ["O", 0.0773, 0.9328, 0.7923], ["O", 0.5385, 0.6688, 0.675], ["B", 0.7705, 0.6232, 0.9195], ["B", 0.8506, 0.9244, 0.8664], ["O", 0.5418, 0.9447, 0.7769], ["O", 0.6282, 0.0765, 0.14], ["B", 0.8493, 0.5442, 0.6456], ["O", 0.8025, 0.1338, 0.5739], ["O", 0.6114, 0.5283, 0.1056], ["O", 0.5905, 0.4862, 0.8018], ["O", 0.8973, 0.4467, 0.6631], ["O", 0.5661, 0.3352, 0.9871], ["B", 0.2517, 0.6136, 0.7227], ["B", 0.5443, 0.5342, 0.388], ["O", 0.1489, 0.0429, 0.2074], ["Ge", 0.6447, 0.0256, 0.8336], ["O", 0.6123, 0.0954, 0.9472], ["B", 0.5437, 0.3997, 0.7522], ["B", 0.5062, 0.454, 0.5676], ["B", 0.3476, 0.1141, 0.684], ["O", 0.6731, 0.6691, 0.2153], ["O", 0.2837, 0.8628, 0.8529], ["O", 0.9533, 0.0183, 0.3244], ["Ge", 0.2108, 0.9309, 0.7462], ["B", 0.6241, 0.5716, 0.2059], ["O", 0.2618, 0.5335, 0.8008], ["O", 0.8144, 0.5276, 0.8936], ["B", 0.439, 0.6184, 0.6552], ["O", 0.9162, 0.6297, 0.6234], ["O", 0.169, 0.3178, 0.6285], ["O", 0.5803, 0.0046, 0.318], ["O", 0.9895, 0.802, 0.6023], ["O", 0.7948, 0.7772, 0.5988], ["B", 0.543, 0.2836, 0.2401], ["Ge", 0.1327, 0.444, 0.2821], ["O", 0.0291, 0.3992, 0.8527], ["O", 0.7372, 0.5541, 0.6427], ["O", 0.6452, 0.3129, 0.2076], ["Ge", 0.0079, 0.0751, 0.2046], ["O", 0.2093, 0.1594, 0.477], ["O", 0.5324, 0.45, 0.4617], ["Ge", 0.463, 0.0848, 0.314], ["Ge", 0.6426, 0.3946, 0.0889], ["Ge", 0.1317, 0.2725, 0.4996], ["O", 0.9941, 0.2325, 0.5023], ["O", 0.2948, 0.2303, 0.3215], ["O", 0.4169, 0.7786, 0.4702], ["O", 0.473, 0.8969, 0.6012], ["O", 0.3269, 0.6441, 0.3672], ["O", 0.1331, 0.7324, 0.4555]]}, "run_times": ["r²SCAN and HSE06 on the channel's crystal in our DFT code (4 atoms): 11 s on 16 vCPUs (Intel Xeon).", "melt, quench and vibrations of the glass with PET-MAD, 6 runs (127 atoms): 1,217 to 2,558 s each on 4 vCPUs (AMD EPYC, Intel Xeon).", "r²SCAN relaxation of the glass in our DFT code, 6 runs (127 atoms): 387 to 857 s each on 16 vCPUs (Intel Xeon).", "levels of the glass in our DFT code, once with HSE06 and twice with dielectric-dependent PBE0, 6 runs (127 atoms): 443 to 646 s each on 16 vCPUs (Intel Xeon).", "melt and quench of the insulator on the channel with PET-MAD, 10 runs (304 atoms): 1,016 to 1,918 s each on 16 vCPUs (AMD EPYC).", "r²SCAN relaxation of the stack in our DFT code, 10 runs (394 atoms): 383 to 2,064 s each on 16 vCPUs (Intel Xeon)."]}